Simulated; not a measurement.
{"formula": "C21H16O3", "space_group": "P2_1", "property": "spin–orbit splittings at the band edges", "method": {"name": "r²SCAN with spin–orbit coupling", "program": "dft", "known_error": "In our tests on 11 semiconductors with no atom heavier than tellurium, r²SCAN's split-off energies were typically 5% under the measured ones (in Carrier and Wei, arXiv:cond-mat/0403409), while its gaps are usually too narrow, and its spin splittings have had only one test against measurement (Sakano et al., arXiv:1205.3005)."}, "notes": ["The bands, and so the gap, were made self-consistent with spin–orbit coupling, with no atom moved.", "The remaining notes are on the crystal's structure and ground state.", "In a crystal of molecules, the gap in r²SCAN+rVV10 was typically 35 to 45% narrower than by G₀W₀ in our tests."], "values": {"r²SCAN_gap_without_the_coupling_eV": 2.84, "r²SCAN_gap_with_the_coupling_eV": 2.84, "valence_top_at": "Γ", "conduction_bottom_at": "Γ", "valence_spin_splitting_meV": 0, "valence_spin_splitting_coefficient_α_eV_Å": "under 0.05", "conduction_spin_splitting_meV": 0, "conduction_spin_splitting_coefficient_α_eV_Å": "under 0.05"}, "structure": {"cell": {"a": 5.618, "b": 10.519, "c": 12.014, "beta": 94.48}, "sites": [["C", "2a", 0.0009, 0, 0.0858], ["C", "2a", 0.0115, 0.8333, 0.297], ["C", "2a", 0.0198, 0.1028, 0.1742], ["C", "2a", 0.0252, 0.7608, 0.3921], ["C", "2a", 0.0718, 0.057, 0.9743], ["C", "2a", 0.0744, 0.3127, 0.3178], ["C", "2a", 0.1377, 0.794, 0.7474], ["C", "2a", 0.165, 0.6903, 0.8186], ["C", "2a", 0.1626, 0.8832, 0.1065], ["C", "2a", 0.1783, 0.8163, 0.2156], ["C", "2a", 0.2099, 0.6701, 0.4131], ["C", "2a", 0.227, 0.5916, 0.5091], ["C", "2a", 0.2318, 0.1215, 0.2409], ["C", "2a", 0.2514, 0.4481, 0.9475], ["C", "2a", 0.2518, 0.4287, 0.073], ["C", "2a", 0.2586, 0.2252, 0.3126], ["C", "2a", 0.3615, 0.7294, 0.2347], ["C", "2a", 0.3841, 0.6568, 0.3333], ["C", "2a", 0.411, 0.5056, 0.5256], ["C", "2a", 0.4141, 0.9946, 0.5519], ["C", "2a", 0.4276, 0.0685, 0.6464], ["H", "2a", 0.1071, 0.2712, 0.5475], ["H", "2a", 0.0979, 0.3956, 0.3712], ["H", "2a", 0.1309, 0.4022, 0.7172], ["H", "2a", 0.0933, 0.6004, 0.5691], ["H", "2a", 0.1959, 0.3334, 0.0948], ["H", "2a", 0.2827, 0.8614, 0.7454], ["H", "2a", 0.2888, 0.3591, 0.9062], ["H", "2a", 0.3288, 0.6824, 0.8718], ["H", "2a", 0.2698, 0.927, 0.5361], ["H", "2a", 0.2942, 0.062, 0.7068], ["H", "2a", 0.3791, 0.0555, 0.2362], ["H", "2a", 0.3869, 0.5174, 0.9295], ["H", "2a", 0.425, 0.238, 0.3634], ["H", "2a", 0.423, 0.4518, 0.117], ["H", "2a", 0.4247, 0.4453, 0.5991], ["H", "2a", 0.4867, 0.7143, 0.1716], ["O", "2a", 0.0775, 0.5178, 0.1104], ["O", "2a", 0.2367, 0.1278, 0.9619], ["O", "2a", 0.2677, 0.8419, 0.029]], "relaxed_in": "r²SCAN+rVV10", "starting_structure": "a measured one from the Crystallography Open Database"}, "ground_state": {"method": "r²SCAN+rVV10", "program": "dft", "energy_above_hull_meV_per_atom": 189, "magnetic_order": "none"}, "notes_on_the_results": {"notes": ["Without the coupling, neither edge is a threefold level that lies clear of the other bands, so no split-off energy is given.", "Spins at the valence edge: the band's two branches lie within 1 meV of each other. Near Γ they have no splitting that is linear in k, or one with a coefficient under 0.05 eV Å.", "Spins at the conduction edge: the band's two branches lie within 1 meV of each other. Near Γ they have no splitting that is linear in k, or one with a coefficient under 0.05 eV Å."]}, "run_times": {"this_property": ["r²SCAN single point, 2 runs (80 atoms): 19 s (16 k-points) and 53 s (72 k-points) on 16 vCPUs (Intel Xeon).", "r²SCAN single point with band energies, 2 runs (80 atoms, 16 k-points): 21 s (bands at 5 k-points) and 53 s (bands at 62 k-points) on 16 vCPUs.", "r²SCAN+SOC single point with band energies (80 atoms, 16 k-points, with a search for the band edges over many further k-points): 2.3 min on 16 vCPUs (AMD EPYC).", "Together these used 75 vCPU-minutes."]}}